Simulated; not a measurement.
{"formula": "VIr", "space_group": "P4/mmm", "property": "surface energy and work function", "of": {"face": "(1 0 1)", "termination": "VIr, with VIr at 2.19 Å beneath it as cut"}, "method": {"name": "r²SCAN on a slab", "program": "dft"}, "notes": ["Those differ slightly, which adds to the error of any difference between the runs, and can by itself fail a check.", "The cut breaks 31.9 V–Ir (2.65 to 2.67 Å), 8.0 Ir–Ir (2.75 Å) and 8.0 V–V (2.73 to 2.78 Å) bonds per nm², for the two new faces together.", "The slab is bare and stoichiometric. A learned potential (PET-OMat) chose its cut and starting positions, from which r²SCAN relaxed it, with its middle held.", "The values leave out spin–orbit coupling.", "The remaining notes are on the crystal's structure and ground state.", "A real form can lie above another if it is made at high pressure or temperature. DFT can also misrank two forms, as r²SCAN puts rutile above anatase, and hcp Co above bcc.", "r²SCAN can give a metal moments that are too large, or that the real one lacks, and can choose the wrong order."], "caution": "Some of these results are doubtful; see the notes after them.", "structure": {"cell": {"a": 2.751, "c": 3.626}, "sites": [["V", "1a", 0, 0, 0], ["Ir", "1d", 0.5, 0.5, 0.5]], "relaxed_in": "r²SCAN", "starting_structure": "a calculated one from the Materials Project", "slab": {"atoms": 40, "thickness_A": 11.0, "surface_cell": {"a": 5.32, "b": 9.42, "gamma": 92.3}}}, "values": {"surface_energy_J_per_m2": null, "work_function_eV": null}, "ground_state": {"method": "r²SCAN", "program": "dft", "energy_above_hull_meV_per_atom": 42, "magnetic_order": "antiferromagnetic"}, "notes_on_the_results": {"notes": ["The slab, or the cell that it's set against, may not have kept the crystal's state of spins and orbitals. So its figures are unreliable, and none is given as a value.", "The remaining notes are on the crystal's structure and ground state.", "The crystal lies 42 meV per atom above another structure of this formula, a measured one (COD 2310206) in space group Cmmm.", "In its magnetic order, a distortion shifts atoms by up to 0.02 Å, which is averaged out in the structure that is given."], "on_the_method": {"known_error": "None applies, since it gives no value."}}, "run_times": {"this_property": ["The learned potential PET-OMat, first guess at the structure, which DFT may not use (8 atoms): 8 s on 4 vCPUs (AMD EPYC).", "The learned potential PET-OMat, screening and relaxations of candidate slabs, 3 runs (at most 96 atoms): from 29 s (1 face) to 88 s (12 faces) on 16 vCPUs (AMD EPYC), summing to 2.6 min.", "r²SCAN relaxation in a fixed cell, 2 runs (spin-polarised, cell with vacuum): 53 s (24 atoms, 50 k-points, 5 steps) and 91 s (40 atoms, 28 k-points, 6 steps) on 16 vCPUs (AMD EPYC).", "r²SCAN single point (40 atoms, 66 k-points, spin-polarised, cell with vacuum): 29 min on 16 vCPUs (AMD EPYC).", "r²SCAN single point, 5 runs (spin-polarised): from 10 s (8 atoms, 1,764 k-points) to 3.2 min (32 atoms, 75 k-points, cell with vacuum) on 16 vCPUs (AMD EPYC), summing to 5.8 min.", "r²SCAN relaxation in a fixed cell, with its SCF unconverged (32 atoms, 40 k-points, spin-polarised, cell with vacuum, 2 steps): 35 min on 16 vCPUs (Intel Xeon).", "r²SCAN relaxation in a fixed cell (32 atoms, 40 k-points, spin-polarised, cell with vacuum, 9 steps): 97 min on 32 vCPUs (AMD EPYC).", "Together these used 72 vCPU-hours.", "These runs were for 3 cuts of its faces together."]}}